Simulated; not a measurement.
{"formula": "La2CuSbS5", "space_group": "Ima2", "property": "surface energy and band edges", "of": {"face": "(0 1 0)", "termination": "Sb (out of SbS2), with 2 S (out of SbS2) at 1.08 Å and 2 S at 1.26 Å beneath it as cut"}, "method": {"name": "r²SCAN on a slab", "program": "dft"}, "notes": ["The cut isn't flat, but goes round some atoms.", "The cut breaks 13.7 La–S (2.90 to 3.21 Å), 2.0 La–Sb (3.51 Å) and 2.0 Sb–S (2.48 Å) bonds per nm², for the two new faces together.", "The slab is bare and stoichiometric. A learned potential (PET-OMat) chose its cut and starting positions, from which r²SCAN relaxed it, with its middle held.", "The values leave out spin–orbit coupling.", "The remaining notes are on the crystal's structure and ground state.", "r²SCAN puts Cu's and Ag's filled d levels too high, so such a compound's gap is typically 0.6 to 1.1 eV too narrow, and can close."], "caution": "Some of these results are doubtful; see the notes after them.", "structure": {"cell": {"a": 13.302, "b": 7.603, "c": 7.71}, "sites": [["La", "4a", 0, 0, 0], ["La", "4b", 0.25, 0.1372, 0.387], ["Cu", "4a", 0, 0, 0.5357], ["Sb", "4b", 0.25, 0.6766, 0.2217], ["S", "4b", 0.25, 0.5111, 0.4994], ["S", "8c", 0.1019, 0.6574, 0.8327], ["S", "8c", 0.1044, 0.1815, 0.6717]], "relaxed_in": "r²SCAN", "starting_structure": "a calculated one from the Materials Project", "slab": {"atoms": 90, "thickness_A": 19.0, "surface_cell": {"a": 7.71, "b": 13.3, "gamma": 90.0}}}, "values": {"surface_energy_J_per_m2": null, "ionisation_energy_eV": null, "electron_affinity_eV": null}, "ground_state": {"method": "r²SCAN", "program": "dft", "energy_above_hull_meV_per_atom": 2, "magnetic_order": "none"}, "notes_on_the_results": {"notes": ["More than 3.5 Å below the face, neighbouring atoms move 0.5 Å against each other as the slab relaxes, so it may no longer be a piece of this crystal. So its figures are unreliable, and none is given as a value."], "on_the_method": {"known_error": "None applies, since it gives no value."}}, "run_times": {"this_property": ["The learned potential PET-OMat, first guess at the structure, which DFT may not use (18 atoms): 8 s on 4 vCPUs (AMD EPYC).", "The learned potential PET-OMat, screening and relaxations of candidate slabs, 5 runs (at most 128 atoms): from 77 s (1 face) to 10 min (12 faces) on 16 vCPUs (AMD EPYC), summing to 20 min.", "r²SCAN single point, 24 runs: from 11 s (36 atoms, 9 k-points, cell with vacuum) to 11 min (108 atoms, 28 k-points, cell with vacuum) on 16 vCPUs (AMD EPYC), summing to 68 min.", "r²SCAN single point, 7 runs: from 22 s (18 atoms, 36 k-points) to 44 s (18 atoms, 42 k-points) on 4 vCPUs (AMD EPYC), summing to 3.6 min.", "r²SCAN relaxation in a fixed cell, 7 runs (cell with vacuum): from 45 s (36 atoms, 9 k-points, 6 steps) to 5.4 min (90 atoms, 6 k-points, 9 steps) on 16 vCPUs (AMD EPYC), summing to 14 min.", "r²SCAN single point with band energies, 3 runs (cell with vacuum): from 77 s (54 atoms, 9 k-points, bands at 16 k-points) to 4.2 min (90 atoms, 6 k-points, bands at 14 k-points) on 16 vCPUs (AMD EPYC), summing to 6.8 min.", "r²SCAN single point with band energies, 2 runs (18 atoms, bands at 1 k-point): 11 s (16 k-points) and 17 s (3×3×3 k-mesh) on 4 vCPUs (AMD EPYC).", "HSE06 single point with band energies (18 atoms, 3×3×3 k-mesh, bands at 4 k-points): 48 s on 16 vCPUs (AMD EPYC).", "HSE06 single point, 2 runs (36 atoms, 4 k-points, cell with vacuum): 16 to 20 min each on 16 vCPUs (AMD EPYC).", "Together these used 39 vCPU-hours.", "These runs were for 9 cuts of its faces together."]}}